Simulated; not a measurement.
{"material": "amorphous SiO₂/largely crystalline HfO₂ with an oxide layer of 50% In and 50% Sr", "family": "dipole layers between amorphous silica and largely crystalline hafnia", "design": {"dopant": "Sr", "codopant": "In", "share": 50}, "added_cations_1e14_per_cm2": {"In": 3.63, "Sr": 3.63}, "method": "Learned potentials made this structure. NEP89 quenched the two films, and PET-MAD relaxed them, and then, with every mass set to 25 u, melted the middle of the stack at 5000 K, held it at 3200 K for 4.5 ps, cooled it to 1400 K in 9 ps and then to 100 K, and relaxed it. r²SCAN at 500 eV (PAW, Γ point, dipole correction) then relaxed it for up to 12 steps, towards 0.12 eV/Å. Atoms tagged 0 stayed where the potentials put them, and those tagged 2 moved as one body. The undoped stacks' and crystalline oxides' values were calculated beforehand in the DFT code, with the same PAW files. A threshold shift is the vacuum step of a blank, which is the same stack with a layer of HfO₂, less this stack's.", "check_against_measurements": "This method missed its check: for six elements, differences between mean shifts were 0.32 V off, where 0.25 was allowed and predicting no change gives 0.44. That supports a large change's direction, and not its size. The other quantities are unchecked. No measured shift was compared for In. Measured with Sr alone, in other stacks: the most negative of five caps of unknown dose (Kirsch et al., Applied Physics Letters, 2008), whose shifts were 0.25 to 0.6 V in size (Sivasubramani et al., VLSI Symposium 2007).", "limits": "There is no silicon channel, gate metal or fixed charge, and the layer was put at the interface by hand. The potentials have no explicit long-range electrostatics. PET-MAD's energies favour large dipoles more than r²SCAN's do, so it probably exaggerates differences between layers. The slab's free faces can set its gap. The melt's height is fixed by an assumed volume for each oxide, which the added thickness mostly repeats.", "note": "This is one small glass. Its step scatters from glass to glass by 0.6 to 1.2 V, depending on the layer, so only the mean of many is a prediction. A state's shares are as the DFT code divides it among the atoms, and another division would give other shares.", "zero_of_the_shifts": "The blank only adds HfO₂ to HfO₂, which should shift nothing, yet its vacuum step lies 0.26 ± 0.05 V from that of the stack with no layer, for an unknown cause. So the zero of these shifts is unsure by about that much, and those from the blank were mostly more negative than the measured ones.", "threshold_shift_of_all_cells_V": {"mean": -0.814, "standard_error": 0.07, "cells": 127, "mean_from_the_stack_with_no_layer": -0.549}, "r2SCAN": {"vacuum_step_hafnia_less_silica_eV": -1.524, "slab_gap_eV": 2.925, "highest_filled_state_shares": {"Si": 0.0, "O": 0.93, "Hf": 0.02, "Sr": 0.02, "In": 0.03}, "lowest_empty_state_shares": {"Si": 0.01, "O": 0.51, "Hf": 0.07, "Sr": 0.03, "In": 0.38}, "threshold_shift_V": 0.128, "largest_force_left_eV_per_angstrom": 0.085, "dopants": {"In": {"effective_coordination_number": 4.31, "oxygen_bond_angstrom": 2.105, "share_of_its_oxygens_on_Si": 0.27, "share_of_its_oxygens_on_Hf": 0.6}, "Sr": {"effective_coordination_number": 5.19, "oxygen_bond_angstrom": 2.525, "share_of_its_oxygens_on_Si": 0.3, "share_of_its_oxygens_on_Hf": 0.6}}, "Si_O_Si_bridges": 46, "oxygens_on_one_Si": 5, "O_O_bonds": 0}, "structure_from_the_learned_potentials": {"cell_angstrom": [10.5, 10.5, 29.0], "elements": "Si O O Si O O O O O O O O O O Si O O O O Si O Si O Si O O O Si O O Si O Si Si O O O O O Si O O Si Si Si Si Si O O O O O O Si Si O O O Si Si Si Si O O O O O O Si Si O O O O Hf O O Hf Hf O O Hf O O O O O Hf Hf O O Hf Hf O O Hf O O O O O Hf O O O Hf Hf Hf O O Hf O O O Hf O O O O O O O O Hf O Hf Hf Hf Hf O O O O O O O O Hf Hf Hf Hf O O O Sr In In O O O Sr O O O Sr O O O O In Sr In", "tags": "100111110011010010000000101011011001100100010100000110010011110011111001221221222221111112221121211121212221121212221122112211212111221212221111111111111111111111", "positions_angstrom": [[5.366, 5.359, 9.913], [6.033, 1.217, 6.294], [3.886, 8.082, 8.61], [0.781, 4.916, 14.014], [1.3, 1.137, 11.983], [10.42, 6.75, 11.583], [10.295, 0.329, 9.844], [5.866, 6.511, 10.993], [4.447, 2.524, 8.021], [1.002, 2.716, 5.257], [3.511, 2.409, 12.811], [7.631, 2.043, 11.205], [8.086, 0.843, 7.98], [1.378, 7.856, 9.666], [3.244, 1.565, 8.55], [6.092, 9.52, 7.826], [0.691, 4.457, 12.41], [9.304, 9.105, 8.029], [6.905, 5.936, 6.023], [1.547, 9.244, 5.861], [5.449, 5.414, 8.273], [9.769, 4.477, 8.49], [0.288, 3.91, 7.39], [2.596, 6.413, 5.984], [6.475, 10.38, 12.358], [10.462, 9.365, 5.582], [7.924, 10.047, 10.211], [6.982, 0.121, 6.996], [4.447, 5.658, 13.173], [6.353, 4.078, 10.311], [2.14, 1.703, 5.872], [8.69, 4.556, 11.442], [4.215, 6.62, 11.841], [4.805, 9.402, 8.797], [7.857, 9.764, 5.928], [8.74, 3.356, 9.133], [2.629, 7.225, 11.859], [8.753, 5.523, 7.8], [1.642, 5.239, 5.386], [2.919, 1.401, 11.713], [5.622, 3.816, 6.121], [9.032, 7.354, 5.965], [8.516, 5.862, 6.236], [7.773, 0.448, 11.554], [4.952, 2.414, 6.47], [0.15, 0.109, 11.455], [9.152, 8.893, 6.394], [4.192, 6.049, 5.964], [2.104, 0.169, 5.32], [2.278, 7.878, 5.279], [9.487, 4.816, 5.375], [2.977, 1.839, 10.129], [0.748, 9.152, 11.821], [5.515, 5.344, 6.637], [2.284, 7.912, 8.361], [5.334, 9.459, 10.276], [2.138, 6.531, 7.539], [2.01, 1.713, 7.508], [8.954, 10.361, 8.997], [1.224, 7.7, 11.265], [10.254, 5.157, 11.313], [7.842, 3.472, 10.471], [3.814, 0.082, 8.388], [1.738, 9.137, 7.464], [0.149, 4.961, 9.753], [9.244, 0.338, 12.295], [3.862, 5.456, 10.53], [3.766, 0.018, 12.011], [5.098, 9.581, 11.854], [0.465, 4.179, 5.8], [3.65, 2.209, 5.522], [4.832, 8.148, 12.507], [7.275, 10.093, 23.676], [2.027, 3.082, 23.694], [7.274, 8.199, 19.604], [2.028, 10.087, 23.682], [4.471, 6.579, 23.743], [2.041, 8.431, 19.612], [5.9, 3.082, 22.202], [9.715, 3.086, 23.74], [7.275, 3.09, 23.67], [0.655, 10.088, 22.21], [9.717, 6.589, 23.734], [3.868, 6.628, 16.382], [9.368, 6.858, 16.551], [8.97, 8.577, 18.658], [1.182, 3.068, 19.993], [4.966, 3.211, 17.718], [7.417, 4.794, 19.58], [2.027, 6.589, 23.692], [4.471, 3.077, 23.738], [0.657, 3.088, 22.219], [2.116, 4.991, 19.597], [8.665, 3.169, 19.886], [10.04, 4.837, 21.924], [8.43, 4.909, 15.934], [2.064, 8.335, 21.73], [0.83, 10.095, 20.078], [6.491, 10.105, 19.958], [3.304, 6.872, 19.366], [7.312, 8.336, 21.725], [9.996, 6.613, 18.401], [10.038, 8.338, 21.918], [0.856, 6.606, 20.116], [2.067, 4.84, 21.737], [8.57, 8.337, 23.307], [3.319, 1.33, 23.315], [7.36, 1.488, 19.608], [9.732, 4.914, 14.472], [7.313, 4.845, 21.721], [2.204, 1.15, 19.497], [4.47, 10.08, 23.74], [1.582, 6.292, 14.334], [9.716, 10.087, 23.733], [8.566, 1.337, 23.304], [7.31, 1.338, 21.718], [0.223, 9.962, 15.901], [8.546, 6.478, 19.825], [10.039, 1.34, 21.92], [4.784, 1.33, 21.919], [7.193, 6.427, 15.216], [6.026, 6.535, 20.046], [4.789, 4.833, 21.927], [3.319, 8.329, 23.316], [6.08, 3.139, 20.042], [4.811, 6.427, 18.092], [8.567, 4.837, 23.307], [10.092, 10.037, 17.706], [5.901, 10.083, 22.208], [9.068, 1.055, 18.707], [3.754, 4.587, 18.563], [8.809, 4.749, 17.977], [2.063, 1.342, 21.73], [4.787, 8.331, 21.925], [6.188, 8.019, 17.824], [7.277, 6.588, 23.686], [6.008, 0.674, 15.191], [0.658, 6.588, 22.215], [5.906, 6.583, 22.213], [3.322, 4.83, 23.32], [10.061, 2.976, 18.391], [0.955, 1.344, 17.937], [0.933, 8.233, 17.951], [3.77, 1.867, 18.522], [6.824, 5.321, 13.114], [7.656, 1.631, 15.902], [3.416, 5.155, 14.919], [4.329, 3.374, 15.836], [7.221, 3.589, 15.098], [0.768, 4.874, 18.157], [1.114, 1.574, 15.327], [6.211, 4.919, 17.867], [6.502, 1.829, 17.772], [9.444, 2.686, 16.473], [1.955, 8.407, 15.446], [3.152, 0.219, 15.494], [8.165, 10.078, 16.618], [1.727, 3.83, 14.769], [3.258, 9.882, 19.113], [4.353, 1.6, 14.511], [4.917, 10.298, 17.311], [7.745, 8.146, 16.153]]}, "structure_after_r2SCAN": {"cell_angstrom": [10.5, 10.5, 29.0], "elements": "Si O O Si O O O O O O O O O O Si O O O O Si O Si O Si O O O Si O O Si O Si Si O O O O O Si O O Si Si Si Si Si O O O O O O Si Si O O O Si Si Si Si O O O O O O Si Si O O O O Hf O O Hf Hf O O Hf O O O O O Hf Hf O O Hf Hf O O Hf O O O O O Hf O O O Hf Hf Hf O O Hf O O O Hf O O O O O O O O Hf O Hf Hf Hf Hf O O O O O O O O Hf Hf Hf Hf O O O Sr In In O O O Sr O O O Sr O O O O In Sr In", "tags": "100111110011010010000000101011011001100100010100000110010011110011111001221221222221111112221121211121212221121212221122112211212111221212221111111111111111111111", "positions_angstrom": [[5.32, 5.402, 9.889], [6.033, 1.217, 6.294], [3.886, 8.082, 8.61], [0.71, 5.33, 13.969], [1.245, 1.184, 11.973], [10.353, 6.811, 11.506], [10.274, 0.366, 9.829], [5.758, 6.679, 10.846], [4.447, 2.524, 8.021], [1.002, 2.716, 5.257], [3.294, 2.623, 12.734], [7.577, 2.067, 11.162], [8.086, 0.843, 7.98], [1.298, 7.908, 9.608], [3.244, 1.565, 8.55], [6.092, 9.52, 7.826], [0.687, 4.596, 12.452], [9.304, 9.105, 8.029], [6.905, 5.936, 6.023], [1.547, 9.244, 5.861], [5.449, 5.414, 8.273], [9.769, 4.477, 8.49], [0.288, 3.91, 7.39], [2.596, 6.413, 5.984], [6.469, 10.405, 12.345], [10.462, 9.365, 5.582], [7.919, 10.046, 10.206], [6.982, 0.121, 6.996], [4.434, 5.77, 13.07], [6.366, 4.195, 10.363], [2.14, 1.703, 5.872], [8.703, 4.57, 11.441], [4.165, 6.707, 11.744], [4.805, 9.402, 8.797], [7.857, 9.764, 5.928], [8.721, 3.373, 9.136], [2.61, 7.312, 11.697], [8.753, 5.523, 7.8], [1.642, 5.239, 5.386], [2.851, 1.501, 11.689], [5.622, 3.816, 6.121], [9.032, 7.354, 5.965], [8.516, 5.862, 6.236], [7.744, 0.481, 11.525], [4.952, 2.414, 6.47], [0.107, 0.153, 11.436], [9.152, 8.893, 6.394], [4.192, 6.049, 5.964], [2.104, 0.169, 5.32], [2.278, 7.878, 5.279], [9.487, 4.816, 5.375], [2.919, 1.868, 10.101], [0.709, 9.198, 11.8], [5.515, 5.344, 6.637], [2.284, 7.912, 8.361], [5.295, 9.551, 10.28], [2.138, 6.531, 7.539], [2.01, 1.713, 7.508], [8.946, 10.362, 8.99], [1.163, 7.754, 11.204], [10.247, 5.2, 11.3], [7.828, 3.514, 10.475], [3.814, 0.082, 8.388], [1.738, 9.137, 7.464], [0.154, 4.955, 9.753], [9.209, 0.388, 12.275], [3.828, 5.444, 10.507], [3.772, 0.181, 12.037], [5.055, 9.679, 11.855], [0.465, 4.179, 5.8], [3.65, 2.209, 5.522], [4.762, 8.242, 12.483], [7.201, 10.609, 23.385], [1.953, 3.598, 23.402], [7.225, 8.72, 19.317], [1.953, 10.603, 23.39], [4.396, 7.095, 23.451], [1.967, 8.938, 19.326], [5.826, 3.598, 21.911], [9.64, 3.602, 23.448], [7.2, 3.606, 23.378], [0.58, 10.604, 21.919], [9.642, 7.105, 23.442], [3.798, 7.118, 16.164], [9.236, 7.395, 16.305], [8.933, 9.108, 18.423], [1.109, 3.58, 19.693], [4.937, 3.689, 17.566], [7.385, 5.305, 19.305], [1.953, 7.105, 23.401], [4.397, 3.593, 23.446], [0.582, 3.605, 21.928], [2.052, 5.518, 19.306], [8.616, 3.673, 19.603], [9.966, 5.353, 21.633], [8.292, 5.439, 15.73], [1.989, 8.851, 21.439], [0.755, 10.601, 19.79], [6.433, 10.619, 19.666], [3.23, 7.382, 19.086], [7.237, 8.853, 21.434], [9.936, 7.137, 18.122], [9.964, 8.854, 21.627], [0.776, 7.125, 19.835], [1.992, 5.356, 21.446], [8.495, 8.854, 23.016], [3.245, 1.846, 23.024], [7.335, 1.987, 19.326], [9.634, 5.467, 14.294], [7.239, 5.361, 21.43], [2.122, 1.651, 19.218], [4.396, 10.596, 23.449], [1.548, 6.706, 14.107], [9.642, 10.604, 23.442], [8.492, 1.853, 23.013], [7.236, 1.854, 21.427], [0.196, 10.428, 15.606], [8.479, 6.997, 19.542], [9.965, 1.856, 21.629], [4.709, 1.846, 21.627], [7.078, 6.932, 14.966], [5.962, 7.051, 19.761], [4.714, 5.35, 21.636], [3.245, 8.845, 23.024], [6.025, 3.651, 19.737], [4.77, 6.921, 17.851], [8.492, 5.353, 23.016], [10.049, 10.538, 17.403], [5.827, 10.599, 21.916], [9.038, 1.565, 18.434], [3.727, 5.101, 18.34], [8.79, 5.25, 17.722], [1.989, 1.858, 21.439], [4.713, 8.847, 21.633], [6.134, 8.535, 17.546], [7.202, 7.104, 23.395], [6.029, 1.094, 14.927], [0.583, 7.104, 21.924], [5.832, 7.1, 21.921], [3.248, 5.346, 23.029], [10.023, 3.47, 18.094], [0.917, 1.837, 17.631], [0.87, 8.732, 17.658], [3.741, 2.346, 18.338], [6.858, 5.723, 12.916], [7.627, 2.122, 15.638], [3.36, 5.554, 14.822], [4.299, 3.779, 15.685], [7.172, 4.075, 14.834], [0.742, 5.422, 17.857], [1.1, 1.992, 14.944], [6.192, 5.426, 17.581], [6.472, 2.308, 17.504], [9.392, 3.161, 16.197], [1.947, 8.867, 15.183], [3.138, 0.643, 15.33], [8.155, 10.579, 16.347], [1.595, 4.333, 14.896], [3.186, 10.382, 18.859], [4.35, 2.032, 14.383], [4.87, 10.779, 17.118], [7.643, 8.682, 15.842]]}, "run_times": ["melt and quench of 2 cells with the learned potential PET-MAD, 64 runs (162 atoms): 3,182 to 5,678 s each on 4 vCPUs (AMD EPYC, Intel Xeon).", "r²SCAN relaxation, 128 runs (162 atoms): 132 to 921 s each on 16 vCPUs (AMD EPYC, Intel Xeon).", "HSE06 single point, 4 runs (162 atoms): 503 to 770 s each on 16 vCPUs (AMD EPYC)."]}